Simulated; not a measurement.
{"material": "LaAl₀.₅Lu₀.₅O₃/PbSnO₃ on PbSnO₃(001)", "family": "junctions of perovskite oxides", "design": {"substrate": "PbSnO3", "face": "001", "first": "LaAl0.5Lu0.5O3", "second": "PbSnO3"}, "junction": "LaAl₀.₅Lu₀.₅O₃/PbSnO₃ on PbSnO₃(001)", "structure": "perovskite", "substrate": "PbSnO₃", "face": "(001)", "method": {"program": "dft", "version": "0.2.0 for most permittivities and relaxations of superlattices", "settings": "PAW at 520 eV. Each layer is relaxed in r²SCAN as a strained bulk crystal. Its band edges are those of a dielectric-dependent hybrid, which is PBE0 with its share of exact exchange set once to the inverse of the layer's electronic permittivity in r²SCAN. r²SCAN adds the shifts from a finer k-mesh and from spin–orbit coupling. The potentials at the atoms of an r²SCAN superlattice line up the two layers, whose middles are held while the interfaces relax, and the barriers are the mean of its two interfaces'."}, "check_against_measurements": {"summary": "The barrier for holes was compared with five measured junctions (Schafranek et al., 2011; Treske et al., 2015; Baniecki et al., 2017; Kim et al., 2019; Hoffmann et al., 2026), which are too few for a verdict. Two of the five are photoemission values that their authors think 0.3 and 0.4 eV too small, and two more junctions were left out since laboratories disagree. Its mean error was 0.58 eV in a value, more than the measured values' mean size of 0.34 eV, and 0.43 eV in a change between two junctions, which beats predicting no change (0.73 eV) only through one of the five. Two barriers calculated as 1.1 eV were measured as 0.16 and 0.30 eV, and one calculated as −0.54 eV as 0.15 eV. HSE06, which hadn't been chosen beforehand, did better on the same five, with 0.37 eV in a value and 0.16 eV in a change. The barrier for electrons did worse than predicting no change, with a mean error of 1.2 eV on six junctions, whose values were derived from valence offsets and gaps, or from tunnelling fits that their authors call underestimates (Kim et al., 2017 and 2019; Cho et al., 2021). Alloys and the gaps are unchecked.", "properties": {"barrier for holes": {"bar": "missed, with too few cases, an error in a change of 0.43 eV, against a bar of 0.35 and 0.73 for predicting no change, and an error in a value of 0.58 eV, against a bar of 0.17", "least_change_taken_as_resolved": "0.75 eV"}}, "failed": {"barrier for electrons": "an error in a change of 0.83 eV, against a bar of 0.13 and 0.27 for predicting no change"}}, "warnings": "An alloy is one small ordered cell, the interfaces are undoped, and the atoms don't vibrate. Whether a layer could be grown, or would relax its strain, separate or take another structure, is untested. Each bulk layer keeps a centre of inversion, so a ferroelectric is calculated unpolarised. The superlattice's free planes can polarise. In five junctions with a titanate, barring their moves in the plane changed the r²SCAN line-up by up to 0.05 eV. Relaxed in the DFT code's r²SCAN, eleven alloys' lattice constants lay from 0.1% below to 0.8% above the interpolated ones, so an alloy's strains can be out by that much. Two B cations in equal amounts are in rock-salt order, whose gap may be far from a random alloy's. The layers share an AO plane at one interface and a BO₂ plane at the other, and the barriers are the mean of the two. Those planes leave no charge even where the cations' valences differ, so any electron gas is left out.", "definitions": "The barrier for electrons is the second layer's conduction edge less the first's, and that for holes is the first's valence edge less the second's. Of the four methods, the last is the result, and the only one that the check against measurements speaks of. The substrate only sets the lattice in the plane. Strain is positive under tension, against a lattice that in an alloy is interpolated linearly between calculated ones.", "barriers_from_the_first_layer_into_the_second_eV": {"r²SCAN": {"electrons": -2.407, "holes": -0.069}, "HSE06": {"electrons": -2.695, "holes": -0.385}, "dielectric-dependent hybrid": {"electrons": -2.863, "holes": -0.62}, "that hybrid with spin–orbit coupling": {"electrons": -2.9, "holes": -0.507}}, "calculated_alignment": "straddling (type I)", "layers": [{"material": "LaAl₀.₅Lu₀.₅O₃", "is_an_ordered_model_of_an_alloy": true, "strains_along_the_cell_vectors_in_the_plane_percent": [2.13, 2.13], "principal_strains_in_the_plane_percent": [2.13, 2.13], "strain_along_the_growth_percent": -1.2, "mean_bonds_A": {"Al–O": 1.954, "Lu–O": 2.198}, "warning": "The spin–orbit shift of a valence edge with Lu 4f in it is r²SCAN's, and is too large. In LaLuO₃ the DFT code gives 0.21 eV in r²SCAN, and 0.04 eV in the hybrid itself.", "mean_B_O_B_angles_degrees": {"in the plane": 153.2, "across the plane": 149.4}, "electronic_permittivity_r2scan": 4.39, "share_of_exact_exchange": 0.228, "orbitals_of_the_edges_r2scan": {"valence": {"O 2p": 0.818, "Lu 4f": 0.144, "La 5p": 0.016, "La 5d": 0.012, "La 4f": 0.007}, "conduction": {"O 2s": 0.013, "O 2p": 0.035, "Al 3p": 0.005, "Lu 5d": 0.122, "La 5d": 0.223, "La 4f": 0.597}}, "gap_eV": {"r²SCAN": 4.667, "HSE06": 5.959, "dielectric-dependent hybrid": 6.505, "that hybrid with spin–orbit coupling": 6.409}, "structure_before_relaxing_A": {"symbols": ["O", "O", "O", "O", "O", "O", "O", "O", "O", "O", "O", "O", "Al", "Lu", "Lu", "Al", "La", "La", "La", "La"], "cell": [[5.759, 0.0, 0.0], [0.0, 5.759, 0.0], [0.0, 0.0, 7.873888]], "positions": [[1.295775, 1.583725, -0.196866], [4.175275, 1.295775, 0.196866], [1.583725, 4.463225, -0.196866], [4.463225, 4.175275, 0.196866], [0.287923, 0.0, 1.968472], [2.591577, 2.8795, 1.968472], [1.295775, 1.583725, 4.13381], [4.175275, 1.295775, 3.740078], [1.583725, 4.463225, 4.13381], [4.463225, 4.175275, 3.740078], [-0.287923, 0.0, 5.905416], [3.167423, 2.8795, 5.905416], [0.0, 0.0, 0.0], [2.8795, 2.8795, 0.0], [0.0, 0.0, 3.936944], [2.8795, 2.8795, 3.936944], [2.8795, 0.0, 1.968472], [0.0, 2.8795, 1.968472], [2.8795, 0.0, 5.905416], [0.0, 2.8795, 5.905416]]}, "structure_after_relaxing_A": {"symbols": ["O", "O", "O", "O", "O", "O", "O", "O", "O", "O", "O", "O", "Al", "Lu", "Lu", "Al", "La", "La", "La", "La"], "cell": [[5.759, 0.0, 0.0], [0.0, 5.759, 0.0], [0.017063, 0.0, 7.878204]], "positions": [[1.147104, 1.588535, 7.498272], [4.202879, 1.144535, 0.36401], [1.573184, 4.614465, 7.514195], [4.628959, 4.170465, 0.379932], [0.520918, 0.142149, 1.830878], [2.367113, 3.021649, 2.108224], [1.331911, 1.734965, 4.303112], [4.018073, 1.290965, 3.55917], [1.75799, 4.468035, 4.319035], [4.444153, 4.024035, 3.575092], [5.255145, -0.142149, 6.047326], [3.40895, 2.737351, 5.769981], [-0.0, -0.0, -0.0], [2.8795, 2.8795, -0.0], [0.008532, -0.0, 3.939102], [2.888032, 2.8795, 3.939102], [2.926567, -0.208147, 1.97907], [-0.038536, 2.671353, 1.960033], [2.849496, 0.208147, 5.899135], [0.055599, 3.087647, 5.918172]]}}, {"material": "PbSnO₃", "is_an_ordered_model_of_an_alloy": false, "strains_along_the_cell_vectors_in_the_plane_percent": [0.0, 0.0], "principal_strains_in_the_plane_percent": [0.0, 0.0], "strain_along_the_growth_percent": -0.24, "mean_bonds_A": {"Sn–O": 2.066}, "mean_B_O_B_angles_degrees": {"in the plane": 160.4, "across the plane": 159.3}, "electronic_permittivity_r2scan": 5.58, "share_of_exact_exchange": 0.179, "orbitals_of_the_edges_r2scan": {"valence": {"O 2p": 0.794, "Pb 6s": 0.194, "Pb 6p": 0.005}, "conduction": {"O 2s": 0.125, "O 2p": 0.263, "Sn 5s": 0.56, "Pb 6s": 0.045, "Pb 6p": 0.006}}, "gap_eV": {"r²SCAN": 2.191, "HSE06": 2.878, "dielectric-dependent hybrid": 3.022, "that hybrid with spin–orbit coupling": 3.003}, "structure_before_relaxing_A": {"symbols": ["O", "O", "O", "O", "O", "O", "O", "O", "O", "O", "O", "O", "Sn", "Sn", "Sn", "Sn", "Pb", "Pb", "Pb", "Pb"], "cell": [[5.759, 0.0, 0.0], [0.0, 5.759, 0.0], [0.0, 0.0, 8.144]], "positions": [[1.295775, 1.583725, -0.203611], [4.175275, 1.295775, 0.203611], [1.583725, 4.463225, -0.203611], [4.463225, 4.175275, 0.203611], [0.287934, 0.0, 2.036], [2.591566, 2.8795, 2.036], [1.295775, 1.583725, 4.275611], [4.175275, 1.295775, 3.868389], [1.583725, 4.463225, 4.275611], [4.463225, 4.175275, 3.868389], [-0.287934, 0.0, 6.108], [3.167434, 2.8795, 6.108], [0.0, 0.0, 0.0], [2.8795, 2.8795, 0.0], [0.0, 0.0, 4.072], [2.8795, 2.8795, 4.072], [2.8795, 0.0, 2.036], [0.0, 2.8795, 2.036], [2.8795, 0.0, 6.108], [0.0, 2.8795, 6.108]]}, "structure_after_relaxing_A": {"symbols": ["O", "O", "O", "O", "O", "O", "O", "O", "O", "O", "O", "O", "Sn", "Sn", "Sn", "Sn", "Pb", "Pb", "Pb", "Pb"], "cell": [[5.759, 0.0, 0.0], [0.0, 5.759, 0.0], [0.0, 0.0, 8.124748]], "positions": [[1.300225, 1.57681, 7.831419], [4.179725, 1.30269, 0.293329], [1.579275, 4.45631, 7.831419], [4.458775, 4.18219, 0.293329], [0.369822, 0.029134, 2.031187], [2.509678, 2.908634, 2.031187], [1.300225, 1.57681, 4.355703], [4.179725, 1.30269, 3.769045], [1.579275, 4.45631, 4.355703], [4.458775, 4.18219, 3.769045], [5.389178, -0.029134, 6.093561], [3.249322, 2.850366, 6.093561], [0.0, -0.0, 0.0], [2.8795, 2.8795, 0.0], [0.0, -0.0, 4.062374], [2.8795, 2.8795, 4.062374], [2.92934, -0.06949, 2.031187], [-0.04984, 2.81001, 2.031187], [2.82966, 0.06949, 6.093561], [0.04984, 2.94899, 6.093561]]}}], "superlattice": {"thicknesses_A": {"LaAl₀.₅Lu₀.₅O₃": 21.7, "PbSnO₃": 26.4}, "atoms_held": [1, 3, 6, 8, 11, 14, 17, 20, 23, 26, 29, 31, 34, 36, 39, 42, 45, 48, 51, 53, 56, 59, 63, 66, 70, 73, 76, 79, 82, 85, 89, 92, 95, 98, 102, 105, 108, 111, 115, 118], "structure_before_relaxing_A": {"symbols": ["O", "O", "O", "O", "O", "O", "O", "O", "O", "O", "O", "O", "O", "O", "O", "O", "O", "O", "O", "O", "O", "O", "O", "O", "O", "O", "O", "O", "O", "O", "O", "O", "O", "Al", "Al", "Al", "Lu", "Lu", "Lu", "Lu", "Lu", "Al", "Al", "Al", "La", "La", "La", "La", "La", "La", "La", "La", "La", "La", "La", "O", "O", "O", "O", "O", "O", "O", "O", "O", "O", "O", "O", "O", "O", "O", "O", "O", "O", "O", "O", "O", "O", "O", "O", "O", "O", "O", "O", "O", "O", "O", "O", "O", "O", "O", "O", "O", "O", "O", "Sn", "Sn", "Sn", "Sn", "Sn", "Sn", "Sn", "Sn", "Sn", "Sn", "Sn", "Sn", "Sn", "Pb", "Pb", "Pb", "Pb", "Pb", "Pb", "Pb", "Pb", "Pb", "Pb", "Pb", "Pb", "Pb"], "cell": [[5.759, 0.0, 0.0], [0.0, 5.759, 0.0], [0.046923, 0.0, 48.070492]], "positions": [[1.176964, 1.588535, 47.69056], [1.147104, 1.588535, 7.498272], [1.164167, 1.588535, 15.376476], [4.219942, 1.144535, 8.242214], [4.237005, 1.144535, 16.120418], [1.603044, 4.614465, 47.706483], [1.573184, 4.614465, 7.514195], [1.590247, 4.614465, 15.392399], [4.646022, 4.170465, 8.258136], [4.663085, 4.170465, 16.13634], [0.520918, 0.142149, 1.830878], [0.537981, 0.142149, 9.709082], [0.555044, 0.142149, 17.587286], [2.367113, 3.021649, 2.108224], [2.384176, 3.021649, 9.986428], [2.401239, 3.021649, 17.864632], [1.331911, 1.734965, 4.303112], [1.348974, 1.734965, 12.181316], [1.366037, 1.734965, 20.05952], [4.018073, 1.290965, 3.55917], [4.035136, 1.290965, 11.437374], [4.052199, 1.290965, 19.315578], [1.75799, 4.468035, 4.319035], [1.775053, 4.468035, 12.197239], [1.792116, 4.468035, 20.075443], [4.444153, 4.024035, 3.575092], [4.461216, 4.024035, 11.453296], [4.478279, 4.024035, 19.3315], [5.255145, 5.616851, 6.047326], [5.272208, 5.616851, 13.92553], [3.40895, 2.737351, 5.769981], [3.426013, 2.737351, 13.648185], [3.443076, 2.737351, 21.526389], [-0.0, 0.0, -0.0], [0.017063, 0.0, 7.878204], [0.034126, 0.0, 15.756408], [2.896563, 2.8795, 7.878204], [2.913626, 2.8795, 15.756408], [0.008532, 0.0, 3.939102], [0.025595, 0.0, 11.817306], [0.042658, 0.0, 19.69551], [2.888032, 2.8795, 3.939102], [2.905095, 2.8795, 11.817306], [2.922158, 2.8795, 19.69551], [2.926567, 5.550853, 1.97907], [2.94363, 5.550853, 9.857274], [2.960693, 5.550853, 17.735478], [5.720464, 2.671353, 1.960033], [5.737527, 2.671353, 9.838237], [5.75459, 2.671353, 17.716441], [2.849496, 0.208147, 5.899135], [2.866559, 0.208147, 13.777339], [0.055599, 3.087647, 5.918172], [0.072662, 3.087647, 13.796376], [0.089725, 3.087647, 21.67458], [1.347148, 1.57681, 23.402919], [1.347148, 1.57681, 31.527667], [1.347148, 1.57681, 39.652415], [4.226648, 1.30269, 23.989577], [4.226648, 1.30269, 32.114325], [4.226648, 1.30269, 40.239073], [4.179725, 1.30269, 0.293329], [1.626198, 4.45631, 23.402919], [1.626198, 4.45631, 31.527667], [1.626198, 4.45631, 39.652415], [4.505698, 4.18219, 23.989577], [4.505698, 4.18219, 32.114325], [4.505698, 4.18219, 40.239073], [4.458775, 4.18219, 0.293329], [0.416745, 0.029134, 25.727435], [0.416745, 0.029134, 33.852183], [0.416745, 0.029134, 41.976931], [2.556601, 2.908634, 25.727435], [2.556601, 2.908634, 33.852183], [2.556601, 2.908634, 41.976931], [1.347148, 1.57681, 28.051951], [1.347148, 1.57681, 36.176699], [1.347148, 1.57681, 44.301447], [4.226648, 1.30269, 27.465293], [4.226648, 1.30269, 35.590041], [4.226648, 1.30269, 43.714789], [1.626198, 4.45631, 28.051951], [1.626198, 4.45631, 36.176699], [1.626198, 4.45631, 44.301447], [4.505698, 4.18219, 27.465293], [4.505698, 4.18219, 35.590041], [4.505698, 4.18219, 43.714789], [5.436101, 5.729866, 21.665061], [5.436101, 5.729866, 29.789809], [5.436101, 5.729866, 37.914557], [5.436101, 5.729866, 46.039305], [3.296245, 2.850366, 29.789809], [3.296245, 2.850366, 37.914557], [3.296245, 2.850366, 46.039305], [0.046923, 0.0, 23.696248], [0.046923, 0.0, 31.820996], [0.046923, 0.0, 39.945744], [2.926423, 2.8795, 23.696248], [2.926423, 2.8795, 31.820996], [2.926423, 2.8795, 39.945744], [2.8795, 2.8795, -0.0], [0.046923, 0.0, 27.758622], [0.046923, 0.0, 35.88337], [0.046923, 0.0, 44.008118], [2.926423, 2.8795, 27.758622], [2.926423, 2.8795, 35.88337], [2.926423, 2.8795, 44.008118], [2.976263, 5.68951, 25.727435], [2.976263, 5.68951, 33.852183], [2.976263, 5.68951, 41.976931], [5.756083, 2.81001, 25.727435], [5.756083, 2.81001, 33.852183], [5.756083, 2.81001, 41.976931], [2.876583, 0.06949, 21.665061], [2.876583, 0.06949, 29.789809], [2.876583, 0.06949, 37.914557], [2.876583, 0.06949, 46.039305], [0.096763, 2.94899, 29.789809], [0.096763, 2.94899, 37.914557], [0.096763, 2.94899, 46.039305]]}, "structure_after_relaxing_A": {"symbols": ["O", "O", "O", "O", "O", "O", "O", "O", "O", "O", "O", "O", "O", "O", "O", "O", "O", "O", "O", "O", "O", "O", "O", "O", "O", "O", "O", "O", "O", "O", "O", "O", "O", "Al", "Al", "Al", "Lu", "Lu", "Lu", "Lu", "Lu", "Al", "Al", "Al", "La", "La", "La", "La", "La", "La", "La", "La", "La", "La", "La", "O", "O", "O", "O", "O", "O", "O", "O", "O", "O", "O", "O", "O", "O", "O", "O", "O", "O", "O", "O", "O", "O", "O", "O", "O", "O", "O", "O", "O", "O", "O", "O", "O", "O", "O", "O", "O", "O", "O", "Sn", "Sn", "Sn", "Sn", "Sn", "Sn", "Sn", "Sn", "Sn", "Sn", "Sn", "Sn", "Sn", "Pb", "Pb", "Pb", "Pb", "Pb", "Pb", "Pb", "Pb", "Pb", "Pb", "Pb", "Pb", "Pb"], "cell": [[5.759, 0.0, 0.0], [0.0, 5.759, 0.0], [0.046923, 0.0, 48.070492]], "positions": [[1.352824, 1.55092, 47.920768], [1.147104, 1.588535, 7.498272], [1.157124, 1.596589, 15.370662], [4.219942, 1.144535, 8.242214], [4.228703, 1.14228, 16.119335], [1.589892, 4.491724, 47.903901], [1.573184, 4.614465, 7.514195], [1.591514, 4.623277, 15.394364], [4.646022, 4.170465, 8.258136], [4.661734, 4.178095, 16.13963], [0.413307, 0.080071, 1.81685], [0.537981, 0.142149, 9.709082], [0.547816, 0.151784, 17.578935], [2.441312, 3.016511, 2.028409], [2.384176, 3.021649, 9.986428], [2.412707, 3.011134, 17.842972], [1.317124, 1.775057, 4.229528], [1.348974, 1.734965, 12.181316], [1.324964, 1.770937, 20.006916], [3.993528, 1.292265, 3.561705], [4.035136, 1.290965, 11.437374], [4.056639, 1.347509, 19.340218], [1.782275, 4.491354, 4.245233], [1.775053, 4.468035, 12.197239], [1.727191, 4.4092, 19.987291], [4.467008, 4.010957, 3.581015], [4.461216, 4.024035, 11.453296], [4.449547, 4.034498, 19.366565], [5.259492, 5.617, 6.037426], [5.272208, 5.616851, 13.92553], [3.39432, 2.744619, 5.76157], [3.426013, 2.737351, 13.648185], [3.396264, 2.834853, 21.644234], [0.049786, -0.050095, -0.019531], [0.017063, 0.0, 7.878204], [0.028217, 0.008087, 15.753514], [2.896563, 2.8795, 7.878204], [2.91527, 2.88326, 15.753466], [-0.011221, 0.022842, 3.917412], [0.025595, 0.0, 11.817306], [0.035375, 0.007738, 19.675205], [2.917848, 2.892672, 3.918103], [2.905095, 2.8795, 11.817306], [2.888768, 2.881375, 19.691182], [2.883921, 5.620003, 1.916193], [2.94363, 5.550853, 9.857274], [2.950497, 5.561671, 17.743419], [5.735303, 2.750886, 1.912223], [5.737527, 2.671353, 9.838237], [5.760846, 2.693714, 17.723403], [2.847918, 0.210394, 5.878905], [2.866559, 0.208147, 13.777339], [0.055476, 3.097889, 5.901081], [0.072662, 3.087647, 13.796376], [0.079245, 3.048292, 21.626773], [1.293425, 1.621459, 23.342615], [1.347148, 1.57681, 31.527667], [1.327111, 1.595537, 39.681154], [4.230589, 1.298868, 24.027366], [4.226648, 1.30269, 32.114325], [4.229064, 1.301653, 40.249322], [4.282348, 1.37697, 0.370491], [1.57363, 4.38891, 23.344879], [1.626198, 4.45631, 31.527667], [1.648069, 4.475017, 39.68246], [4.559668, 4.106411, 23.982561], [4.505698, 4.18219, 32.114325], [4.507931, 4.177102, 40.248216], [4.435858, 4.309139, 0.361878], [0.423144, -0.034246, 25.742272], [0.416745, 0.029134, 33.852183], [0.400296, 0.093429, 42.01942], [2.56931, 2.761075, 25.720114], [2.556601, 2.908634, 33.852183], [2.569138, 2.948827, 42.000712], [1.386609, 1.531022, 28.075552], [1.347148, 1.57681, 36.176699], [1.34123, 1.581435, 44.310618], [4.235327, 1.303282, 27.477126], [4.226648, 1.30269, 35.590041], [4.272495, 1.329387, 43.799806], [1.589155, 4.416369, 28.067123], [1.626198, 4.45631, 36.176699], [1.661707, 4.481495, 44.291088], [4.487125, 4.19414, 27.466952], [4.505698, 4.18219, 35.590041], [4.466075, 4.215066, 43.76094], [5.418403, 5.610462, 21.774799], [5.433171, 5.708987, 29.795558], [5.436101, 5.729866, 37.914557], [5.558568, 5.890666, 46.177293], [3.297018, 2.819083, 29.789423], [3.296245, 2.850366, 37.914557], [3.240934, 3.025181, 46.068671], [0.049987, 0.005226, 23.73964], [0.046923, 0.0, 31.820996], [0.044383, -0.0117, 39.968855], [2.933066, 2.880949, 23.667839], [2.926423, 2.8795, 31.820996], [2.932348, 2.87074, 39.957593], [2.883014, 2.869336, 8e-05], [0.049882, 3.6e-05, 27.773954], [0.046923, 0.0, 35.88337], [0.042314, -0.044698, 44.089681], [2.920116, 2.892856, 27.758014], [2.926423, 2.8795, 35.88337], [2.929832, 2.850382, 44.031801], [2.993045, 5.844403, 25.760774], [2.976263, 5.68951, 33.852183], [2.966859, 5.603278, 42.022445], [5.745125, 2.88543, 25.730968], [5.756083, 2.81001, 33.852183], [5.766767, 2.700485, 42.011201], [2.869164, 0.113263, 21.564033], [2.874872, 0.103299, 29.797645], [2.876583, 0.06949, 37.914557], [2.859027, -0.173734, 46.097257], [0.100187, 2.96844, 29.798903], [0.096763, 2.94899, 37.914557], [0.09378, 2.614025, 46.117772]]}}, "run_times": ["r²SCAN relaxation of a strained layer in the DFT code, 4 runs (20 atoms): 55 to 187 s each on 16 vCPUs (AMD EPYC, Intel Xeon).", "r²SCAN bands and permittivity of a strained layer in the DFT code, 2 runs (20 atoms): 70 to 135 s each on 16 vCPUs (AMD EPYC).", "r²SCAN, HSE06, dielectric-dependent hybrid and spin–orbit levels of a strained layer in the DFT code, 2 runs (20 atoms): 162 to 338 s each on 16 vCPUs (AMD EPYC, Intel Xeon).", "r²SCAN relaxation of the superlattice (120 atoms): 807 s on 16 vCPUs (Intel Xeon)."]}